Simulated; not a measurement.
{"title": "Further dissociation, on bare wurtzite ZnO(10-10): first ZnEt₂ dissociates at its bond to Et; and in this step the fragment gives Et to the face", "sort": "further dissociation", "process": "Steps of this sort occur in chemical vapour and atomic layer deposition. These molecules and this surface are one of many combinations that were calculated for comparison, and need not be a working process.", "equation": "ZnEt* → Zn* + Et*", "notation": "A star marks what is bound to the surface. Et is ethyl.", "surface": "bare wurtzite ZnO(10-10), carrying the product of ZnEt₂ → ZnEt* + Et*. Its Zn atom is bonded to one O of the face's own", "molecules": ["ZnEt₂, diethylzinc (DEZ)"], "series": [{"series": "on several surfaces: first ZnEt₂ dissociates at its bond to Et; and in this step the fragment gives Et to the face", "what_changes": "the surface", "here": "bare wurtzite ZnO(10-10)"}, {"series": "on bare wurtzite ZnO(10-10): ZnEt₂ loses one Et after another, the first as it arrives from the gas", "what_changes": "the number of ligands already lost", "here": 1}], "method": {"slab": "The slab was cut from the bulk crystal, with 4 bilayers, of which the lowest 2 are held. Its back is bare and relaxed. The cell has r²SCAN+rVV10's own lattice constants. For this record DFT relaxed all but the 64 held atoms of the slab's 143 (Zn₆₅C₄H₁₀O₆₄), in a periodic cell of 12.90 by 10.39 Å at 90° (1.34 nm²) that is 27.5 Å high.", "dft": "Plane-wave PAW DFT in our DFT code, with a cutoff of 540 eV (around which the plane waves fade out), the Γ point alone, Gaussian smearing of 0.01 eV and a dipole correction. Structures were converged on r²SCAN+rVV10's own forces, to 0.03 eV/Å unless a doubt says otherwise, by our optimiser, in which a learned potential only chooses the next point. Each energy is then a single point with a search for lower electronic states, magnetic ones included. The values in HSE06-D3(BJ), rev-vdW-DF2 and RPBE are such single points on r²SCAN+rVV10's structures, and not those methods' own minima or saddles. RPBE has no dispersion term, so can put a state that dispersion binds, as it does a large adsorbed molecule, far too high.", "search": "Paths were searched with the potential PET-MAD (PET-MAD-S 1.6, learned from r²SCAN without spin), with D3(BJ) added. From 6 choices of reacting atoms it relaxed 281 poses with the bonds half made, tried to climb from 39 of them to saddles, and drove the bonds from 52 other starts, and found 22 paths, repeats included. A second learned potential made 162 further searches for saddles. 3 of the lowest paths were then tried in DFT. The record gives one that runs downhill from the gas if there is one, and otherwise the lowest, preferring those without side reactions. Each saddle has a negative curvature in DFT, and was followed down on both sides. A lower path, or another reaction altogether, may exist.", "zero_point_terms": "They are harmonic, from the vibrations of 17 atoms at and around the reacting bonds, with all the others held. Each is for r²SCAN+rVV10's own states, and needn't suit a method whose value is between others.", "warnings": "The optimiser's points go through the program's interface for dynamics, which can warn of a trajectory's energy whenever the search jumps to an unrelated structure. A real change of electronic state at a given structure shows against its single point, and is then listed as a doubt."}, "known_errors": ["This sort of step hasn't been checked against measurements. Where 17 of our saddles' energies from the gas were set against experiments, mostly for small molecules on silicon and metals, r²SCAN+rVV10 was off by 0.38 eV on average (70% of their mean size), and too low in 16. On the same structures the error was 0.30 eV (55%) in rev-vdW-DF2, 0.28 eV (51%) in RPBE.", "In 97 random steps of this kind, searched with one potential, a second search with twice the tries found a path more than 0.1 eV lower, or one with no barrier, in 16, where barriers averaged 0.9 eV. Three slower ones hadn't ended, and neither search can find a mechanism that wasn't among its routes.", "On our structures, mostly of non-metals, VASP's single points repeated 133 of r²SCAN+rVV10's barriers to 0.008 eV on average (1% of their mean size), and 159 reaction energies to 0.012 eV (1%). A finer k-mesh moved such values by under 0.01 eV on average (under 1%), and by 0.17 eV at most.", "Energies are electronic ones, extrapolated to no smearing, with no zero-point, thermal or entropy terms and no spin–orbit coupling. They hold for this slab and coverage, and the slab's size wasn't varied for this case."], "doubts": ["Some of these results are doubtful; see the notes after them."], "reacting_bonds": {"site_and_mechanism": "towards a Zn atom bonded to three O, with the Zn brought to an O atom bonded to three Zn", "bonds_to_form": ["C131–Zn117", "Zn129–O122"], "bonds_to_break": ["Zn129–C131"]}, "outcome": "One saddle was found on the path.", "values": [{"quantity": "barrier", "definition": "The energy of the saddle less that of the surface before the step. The path itself starts 0.10 eV above the latter, and no barrier between those two was calculated.", "eV": {"r²SCAN+rVV10": 2.23, "HSE06-D3(BJ)": 2.34, "rev-vdW-DF2": 2.12, "RPBE": 1.93}, "agreement": "The slab's 3 methods with dispersion span 0.22 eV, or 10% of r²SCAN+rVV10's value.", "zero_point_term_to_add_eV": {"r²SCAN+rVV10": -0.06}}, {"quantity": "reverse barrier", "definition": "The energy of the saddle less that of the path's end.", "eV": {"r²SCAN+rVV10": 0.1, "HSE06-D3(BJ)": 0.11, "rev-vdW-DF2": 0.14, "RPBE": 0.15}, "agreement": "The slab's 3 methods with dispersion span 0.04 eV.", "zero_point_term_to_add_eV": {"r²SCAN+rVV10": -0.03}}, {"quantity": "reaction energy", "definition": "The energy of the path's end less that of the surface before the step. It's negative where the step releases energy. The product is the minimum in which this path ends, and may not be the lowest.", "eV": {"r²SCAN+rVV10": 2.13, "HSE06-D3(BJ)": 2.24, "rev-vdW-DF2": 1.98, "RPBE": 1.78}, "agreement": "The slab's 3 methods with dispersion agree on the sign, and span 0.26 eV, or 12% of r²SCAN+rVV10's value. RPBE, without dispersion, has the same sign as r²SCAN+rVV10.", "zero_point_term_to_add_eV": {"r²SCAN+rVV10": -0.03}}, {"quantity": "reaction energy to the lowest product found", "definition": "The same equation's energy, to the lowest product of a separate search over sites and conformers, which a learned potential proposed and DFT relaxed. No path to that product was calculated. This case's series take this value. Its route or site, before it relaxed: towards a Zn atom bonded to three O, with the Zn brought to an O atom bonded to three Zn. In it Zn117 is bonded to O125, C131, O109 and O111; O126 is bonded to Zn118, Zn129, Zn102 and Zn104; Zn129 is bonded to O128, O126, C130 and C137; C131 is bonded to H136, H135, C130 and Zn117.", "eV": {"r²SCAN+rVV10": 1.26, "HSE06-D3(BJ)": 1.33, "rev-vdW-DF2": 1.35, "RPBE": 1.36}, "agreement": "The slab's 3 methods with dispersion agree on the sign, and span 0.09 eV, or 7% of r²SCAN+rVV10's value. RPBE, without dispersion, has the same sign as r²SCAN+rVV10."}], "rate_constants": {"about": "log₁₀ of rates in s⁻¹ over one saddle at one site, by harmonic transition-state theory. Each takes its method's energies, and r²SCAN+rVV10's quantum vibrations of the atoms that the zero-point terms cover, with those under 50 cm⁻¹ raised to that. The spread is that of the methods with dispersion. It isn't the whole error, since tunnelling, other paths, anharmonic motion and the other atoms' entropy are left out. None is given where a barrier is too low for the theory, or from a molecule that the method binds by under 3kT. They haven't been checked against measurements, and aren't rates of growth or etching.", "tables": [{"of": "From the surface before the step over the saddle.", "rates": [{"celsius": 100, "log10_per_second": {"r²SCAN+rVV10": -17.1, "HSE06-D3(BJ)": -18.6, "rev-vdW-DF2": -15.5, "RPBE": -12.9}, "spread_in_decades": 3.1}, {"celsius": 200, "log10_per_second": {"r²SCAN+rVV10": -10.8, "HSE06-D3(BJ)": -12.0, "rev-vdW-DF2": -9.6, "RPBE": -7.5}, "spread_in_decades": 2.4}, {"celsius": 300, "log10_per_second": {"r²SCAN+rVV10": -6.7, "HSE06-D3(BJ)": -7.7, "rev-vdW-DF2": -5.7, "RPBE": -4.0}, "spread_in_decades": 2.0}, {"celsius": 400, "log10_per_second": {"r²SCAN+rVV10": -3.8, "HSE06-D3(BJ)": -4.6, "rev-vdW-DF2": -2.9, "RPBE": -1.5}, "spread_in_decades": 1.7}]}, {"of": "Backwards from the path's end over the saddle.", "rates": [{"celsius": 100, "log10_per_second": {"r²SCAN+rVV10": 11.4, "HSE06-D3(BJ)": 11.4, "rev-vdW-DF2": 11.0, "RPBE": 10.8}, "spread_in_decades": 0.4}, {"celsius": 200, "log10_per_second": {"r²SCAN+rVV10": 11.7, "HSE06-D3(BJ)": 11.7, "rev-vdW-DF2": 11.3, "RPBE": 11.2}, "spread_in_decades": 0.4}, {"celsius": 300, "log10_per_second": {"r²SCAN+rVV10": 11.9, "HSE06-D3(BJ)": 11.8, "rev-vdW-DF2": 11.5, "RPBE": 11.5}, "spread_in_decades": 0.4}, {"celsius": 400, "log10_per_second": {"r²SCAN+rVV10": 12.0, "HSE06-D3(BJ)": 12.0, "rev-vdW-DF2": 11.7, "RPBE": 11.7}, "spread_in_decades": 0.3}]}]}, "states": {"about": "All of these are r²SCAN+rVV10's, unless a key names another method. An atom's number is its place in the cell, and a bonded neighbour is any atom within about 1.3 times the sum of the covalent radii, which at a saddle can be a mere contact. Energies count from the surface before the step, with any arriving gas far away. An imaginary wavenumber is from DFT's curvature along a direction that the optimiser's model gave, so its size is a lower limit. A slab's gap and edges are those of the whole thin slab at its k-points, surface states and underside included, so they aren't the material's own. The dipole is the whole cell's, and is positive where its positive end is on top.", "in_order": [{"state": "the surface before the step", "is": "a minimum", "energy_eV": 0.0, "lengths_Å": {"C131–Zn117": 4.0, "Zn129–O122": 4.51, "Zn129–C131": 1.92}, "bonded_neighbours_Å": {"Zn117": "O125 1.85, O109 1.93, O111 1.93", "O122": "Zn114 1.86, Zn98 1.90, Zn100 1.91", "Zn129": "O128 1.84, C131 1.92", "C131": "H136 1.09, H135 1.09, C130 1.53, Zn129 1.92"}, "bader_charges_e": {"Zn117": 1.25, "O122": -1.26, "Zn129": 0.96, "C131": -0.27}, "gap_eV": {"r²SCAN+rVV10": 1.16, "HSE06-D3(BJ)": 2.06}, "band_edges_from_the_vacuum_eV": {"r²SCAN+rVV10": {"highest_filled": -5.47, "lowest_empty": -4.3}, "HSE06-D3(BJ)": {"highest_filled": -5.98, "lowest_empty": -3.92}}, "dipole_e_Å": 0.22}, {"state": "the path's start", "is": "a minimum", "energy_eV": 0.1, "lengths_Å": {"C131–Zn117": 6.28, "Zn129–O122": 2.45, "Zn129–C131": 1.92}}, {"state": "the saddle", "is": "a saddle", "energy_eV": 2.23, "lengths_Å": {"C131–Zn117": 2.2, "Zn129–O122": 1.85, "Zn129–C131": 4.33}, "angles_deg": {"Zn129–C131–Zn117": 107, "C131–Zn129–O122": 167}, "imaginary_wavenumber_per_cm": 58, "bonded_neighbours_Å": {"Zn117": "O125 1.88, O109 2.03, O111 2.25, C131 2.20", "O122": "Zn129 1.85, Zn114 1.87, Zn100 1.95", "Zn129": "O122 1.85, O128 1.91, O105 2.02", "C131": "H136 1.10, H135 1.11, C130 1.53, Zn119 2.13, Zn117 2.20"}, "bader_charges_e": {"Zn117": 1.21, "O122": -1.25, "Zn129": 1.26, "C131": -0.43}, "gap_eV": {"r²SCAN+rVV10": 0.99, "HSE06-D3(BJ)": 1.81}, "dipole_e_Å": 0.15, "other_bonds_since_the_reactants": "Zn98–O111, O105–Zn129 and Zn119–C131 formed, and Zn81–O105 and Zn98–O122 parted"}, {"state": "the path's end", "is": "a minimum", "energy_eV": 2.13, "lengths_Å": {"C131–Zn117": 1.98, "Zn129–O122": 1.86, "Zn129–C131": 4.53}, "bonded_neighbours_Å": {"Zn117": "O125 1.88, O109 2.03, C131 1.98", "O122": "Zn129 1.86, Zn114 1.87, Zn100 1.95", "Zn129": "O122 1.86, O128 1.91, O105 2.03", "C131": "H135 1.09, H136 1.11, C130 1.53, Zn117 1.98"}, "bader_charges_e": {"Zn117": 1.06, "O122": -1.25, "Zn129": 1.26, "C131": -0.3}, "gap_eV": {"r²SCAN+rVV10": 1.0, "HSE06-D3(BJ)": 1.84}, "dipole_e_Å": 0.13, "other_bonds_since_the_reactants": "Zn98–O111 and O105–Zn129 formed, and Zn81–O105, Zn98–O122 and O111–Zn117 parted"}]}, "structures": {"about": "Positions in Å of the reacting groups and the atoms that hold them, with the vacuum along +z. The slab is periodic in its plane, so two bonded atoms may be printed a cell apart. The minima and saddles are r²SCAN+rVV10's.", "the path's start": "Zn98 12.92 -0.06 14.19; Zn100 16.07 -0.02 14.56; O105 12.92 1.91 14.33; O109 6.46 1.94 14.36; O111 9.69 1.89 14.36; Zn114 14.46 -2.44 14.98; Zn117 8.09 2.76 14.95; Zn119 11.30 2.75 14.92; O122 14.38 -0.60 15.38; O125 8.08 4.57 15.30; O128 11.41 -0.64 15.35; Zn129 12.44 0.02 16.76; C130 14.14 2.18 17.70; C131 13.20 1.07 18.18; H135 12.41 1.49 18.81; H136 13.75 0.36 18.80", "the saddle": "Zn98 11.96 0.66 13.88; Zn100 16.07 -0.07 14.58; O105 12.81 1.69 15.36; O109 6.65 1.89 14.45; O111 10.10 1.68 14.13; Zn114 14.51 -2.60 15.03; Zn117 8.38 2.53 15.30; Zn119 10.98 2.66 15.72; O122 14.69 -0.87 15.71; O125 8.14 4.39 15.16; O128 11.35 -0.73 15.19; Zn129 12.99 -0.22 16.02; C130 9.31 3.22 18.17; C131 9.51 2.10 17.15; H135 8.63 1.42 17.15; H136 10.26 1.37 17.48", "the path's end": "Zn98 12.08 0.53 13.90; Zn100 16.07 -0.08 14.59; O105 12.92 1.63 15.39; O109 6.58 1.92 14.44; O111 10.36 1.64 14.11; Zn114 14.50 -2.58 15.02; Zn117 8.11 2.60 15.59; Zn119 11.24 2.72 15.44; O122 14.70 -0.87 15.73; O125 8.07 4.43 15.14; O128 11.37 -0.75 15.26; Zn129 12.99 -0.25 16.13; C130 9.32 3.09 18.17; C131 9.17 1.96 17.14; H135 8.66 1.09 17.56; H136 10.17 1.53 16.91"}, "notes_on_the_results": {"doubts": ["Another proposed path, which might be lower, came to nothing in DFT. The path has a hump, at which no saddle was found."]}, "run_times": ["search for the lowest product with the learned potential PET-MAD and D3(BJ), 2 runs (143 atoms): 622 to 736 s each on 16 vCPUs (AMD EPYC).", "first guesses at the step's saddles with the learned potential PET-MAD and D3(BJ), 2 runs (143 atoms): 311 to 491 s each on 16 vCPUs (Intel Xeon).", "relaxations with a learned potential, and not DFT, 2 runs (143 atoms): 27 to 77 s each on one shared H100.", "checks of the proposed structures with the learned potential PET-MAD and D3(BJ), 2 runs (143 atoms): 22 to 265 s each on 8 vCPUs (AMD EPYC).", "r²SCAN+rVV10 relaxation in our DFT code, with the learned potential PET-MAD choosing the steps, 9 runs (128 to 143 atoms): 57 to 490 s each on 16 vCPUs (AMD EPYC, Intel Xeon).", "r²SCAN+rVV10 single point in our DFT code, with a search for lower electronic states, 12 runs (128 to 143 atoms): 47 to 228 s each on 16 vCPUs (AMD EPYC, AMD EPYC 9755, Intel Xeon, Intel Xeon 6975P-C, Intel Xeon Platinum 8124M).", "r²SCAN+rVV10 relaxation of a molecule in our DFT code, with the learned potential PET-MAD choosing the steps (15 atoms): 30 s on 8 vCPUs (AMD EPYC).", "r²SCAN+rVV10 single point of a molecule in our DFT code, with a search for lower electronic states (15 atoms): 37 s on 8 vCPUs (AMD EPYC).", "search for the step's paths with the learned potential PET-MAD and D3(BJ) (143 atoms): 16,067 s on 16 vCPUs (AMD EPYC).", "searches for saddles and their ends with a learned potential, and not DFT, 3 runs (143 atoms): 44 to 505 s each on one shared H100.", "turning groups about their bonds, with no energies: 3 s on 4 vCPUs (AMD EPYC).", "r²SCAN+rVV10 search for saddles and their ends in our DFT code, with the learned potential PET-MAD choosing the steps (143 atoms): 6,586 s on 16 vCPUs (AMD EPYC).", "rev-vdW-DF2 single point in our DFT code, with a search for lower electronic states, 2 runs (143 atoms): 167 to 196 s each on 16 vCPUs (AMD EPYC, Intel Xeon).", "RPBE single point in our DFT code, with a search for lower electronic states, 2 runs (143 atoms): 60 to 111 s each on 16 vCPUs (AMD EPYC, Intel Xeon).", "HSE06-D3(BJ) single point in our DFT code, with a search for lower electronic states, 2 runs (143 atoms): 18 to 20 s each on one H100.", "rev-vdW-DF2 single points on 2 structures in our DFT code, with a search for lower electronic states (143 atoms): 342 s on 16 vCPUs (Intel Xeon Platinum 8124M).", "RPBE single points on 2 structures in our DFT code, with a search for lower electronic states (143 atoms): 126 s on 16 vCPUs (Intel Xeon).", "HSE06-D3(BJ) single points on 2 structures in our DFT code, with a search for lower electronic states (143 atoms): 38 s on one H100.", "r²SCAN+rVV10 force constants by finite differences in our DFT code, 3 runs (143 atoms): 941 to 1,643 s each on 16 vCPUs (AMD EPYC, Intel Xeon)."]}